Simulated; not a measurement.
{"formula": "FePt4CuGa2", "space_group": "P4/mmm", "property": "electric field gradients and quadrupole couplings", "method": {"name": "r²SCAN", "program": "dft", "known_error": "These runs use the DFT code's usual PAW data, as the ground state did."}, "notes": ["The gradients are for atoms at rest. Vzz is the tensor's principal value of largest size. A coupling is the size of eQVzz/h, for the isotope's tabulated quadrupole moment Q (Stone, IAEA, INDC(NDS)-0833, 2021). A site's number counts its element's sites in the structure's order.", "Spin–orbit coupling is left out, which can move the gradients at and beside Pt. In our tests it moved some heavy elements' by next to nothing, and Bi's in Bi₂Se₃ by over half.", "We haven't compared a gradient at Pt with measurement, so the known error doesn't cover it.", "The gradients are those of the magnetic state, whose order, uneven filling of the orbitals or slight distortion can give a site a gradient or an asymmetry that the structure's symmetry forbids. Where it makes a site's atoms differ, the largest is given. An NQR line leaves out the hyperfine field of that order, which would split it.", "The remaining notes are on the crystal's structure and ground state.", "r²SCAN puts the magnetic metals Cr, Fe and Co too low in energy beside many of their compounds, so one that has been made can seem unstable, most of all where that element is among its competing phases.", "r²SCAN can give a metal moments that are too large, or that the real one lacks, and can choose the wrong order."], "caution": "Some of these results are doubtful; see the notes after them.", "structure": {"cell": {"a": 4.509, "c": 5.587}, "sites": [["Fe", "1a", 0, 0, 0], ["Pt", "4i", 0, 0.5, 0.2487], ["Cu", "1d", 0.5, 0.5, 0.5], ["Ga", "1b", 0, 0, 0.5], ["Ga", "1c", 0.5, 0.5, 0]], "relaxed_in": "r²SCAN", "starting_structure": "a calculated one from the Open Quantum Materials Database"}, "values": {"sites": {"Fe": {"Vzz_1e21_V_per_m2": 0.59, "asymmetry": 0.0}, "Pt": {"Vzz_1e21_V_per_m2": -12.6, "asymmetry": 0.3, "Vzz_axis": "along c (towards a neighbouring Pt)"}, "Cu": {"Vzz_1e21_V_per_m2": 1.11, "asymmetry": 0.0, "isotope": "63Cu", "quadrupole_coupling_size_MHz": 5.92, "highest_NQR_line_MHz": 2.96}, "Ga1": {"Vzz_1e21_V_per_m2": -0.63, "asymmetry": 0.0, "isotope": "69Ga", "quadrupole_coupling_size_MHz": 2.6, "highest_NQR_line_MHz": 1.3}, "Ga2": {"Vzz_1e21_V_per_m2": 1.28, "asymmetry": 0.0, "isotope": "69Ga", "quadrupole_coupling_size_MHz": 5.28, "highest_NQR_line_MHz": 2.64}}}, "ground_state": {"method": "r²SCAN", "program": "dft", "energy_above_hull_meV_per_atom": 49, "magnetic_order": "ferromagnetic"}, "notes_on_the_results": {"notes": ["By Löwdin's projections in the DFT code, Pt's d orbitals hold 9.09 electrons, and dxy + dx²−y² − (dxz + dyz)/2 − dz² is +0.08, with z along the axis of Vzz. These counts move charge from anions to cations, so they compare only between sites with like neighbours, and to about 0.03 electron. A positive imbalance makes Vzz more positive, but uneven p orbitals, which aren't counted, often outweigh it.", "The gradient at Pt is what is left of large parts that cancel.", "At Fe, Cu, Ga1 and Ga2, a coarser mesh of k-points may change the gradient by up to a quarter, or by 0.04 × 10²¹ V/m² where it is small."]}, "run_times": {"this_property": ["r²SCAN single point with electric field gradients (8 atoms, 3,240 k-points, spin-polarised): 45 s on 16 vCPUs (Intel Xeon).", "r²SCAN single point with electric field gradients on a coarser k-mesh as a check (8 atoms, 1,568 k-points, spin-polarised): 2.2 min on 4 vCPUs (Intel Xeon).", "r²SCAN single point (8 atoms, 768 k-points, spin-polarised): 1.8 min on 4 vCPUs (AMD EPYC).", "Together these used 28 vCPU-minutes."]}}